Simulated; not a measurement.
{"formula": "Rb2(N3)I", "space_group": "P4/mbm", "property": "infrared spectrum", "method": {"name": "r²SCAN+rVV10, from the harmonic vibrations at Γ and the Born charges, with the response to a field in r²SCAN", "program": "dft", "known_error": "In our tests of r²SCAN on 200 measured infrared and Raman lines of 41 crystals, half of the frequencies were within 1.6% and nine in ten within 7%, soft ones worst, but no intensity was compared with a measurement."}, "notes": ["Only a few kinds of bond are examined in naming a mode's motion, so it may also stretch others.", "The lines are at their harmonic, transverse frequencies. Stability away from Γ wasn't calculated. Intensities are areas, averaged over directions and for a mole of the formula as it's written. A relative one has the largest as 100, and is null where symmetry forbids the line. Brackets give the direction of the field that is absorbed. Only the main shares of the kinetic energy are given.", "The values leave out spin–orbit coupling.", "The remaining notes are on the crystal's structure and ground state.", "r²SCAN makes azides too stable beside N₂. So an azide can seem stable though the real one would release energy by giving off N₂.", "The gap in r²SCAN+rVV10 is typically 20 to 30% too narrow, by our tests.", "With spin–orbit coupling a gap in r²SCAN+rVV10 is usually too narrow, so it needn't be nearer the real one than the gap without."], "values": {"infrared_active_lines": 10, "strongest_line_cm-1": 2106, "its_intensity_km_per_mol": 1697, "total_intensity_km_per_mol": 1989, "highest_polar_longitudinal_frequency_cm-1": 2129, "lines": [{"frequency_cm-1": 53, "symmetry": "B1u", "relative_intensity": null, "raman_active": false, "kinetic_energy": "I 98%"}, {"frequency_cm-1": 59, "symmetry": "Eu (⊥ c)", "relative_intensity": 0, "raman_active": false, "kinetic_energy": "I 54%, Rb 42%"}, {"frequency_cm-1": 61, "symmetry": "Eg", "relative_intensity": null, "raman_active": true, "kinetic_energy": "Rb 99%"}, {"frequency_cm-1": 64, "symmetry": "A1u", "relative_intensity": null, "raman_active": false, "kinetic_energy": "Rb 100%"}, {"frequency_cm-1": 66, "symmetry": "Eu (⊥ c)", "relative_intensity": 1, "raman_active": false, "kinetic_energy": "I 62%, Rb 26%"}, {"frequency_cm-1": 74, "symmetry": "Eg", "relative_intensity": null, "raman_active": true, "kinetic_energy": "Rb 98%"}, {"frequency_cm-1": 75, "symmetry": "A2u (∥ c)", "relative_intensity": 1, "raman_active": false, "kinetic_energy": "I 61%, Rb 38%"}, {"frequency_cm-1": 87, "symmetry": "Eu (⊥ c)", "relative_intensity": 0, "raman_active": false, "kinetic_energy": "Rb 50%, I 46%"}, {"frequency_cm-1": 87, "symmetry": "A2g", "relative_intensity": null, "raman_active": false, "kinetic_energy": "Rb 99%"}, {"frequency_cm-1": 107, "symmetry": "A1g", "relative_intensity": null, "raman_active": true, "kinetic_energy": "Rb 100%"}, {"frequency_cm-1": 111, "symmetry": "Eu (⊥ c)", "relative_intensity": 8, "raman_active": false, "kinetic_energy": "N 74%, Rb 25%", "motion": "shifts N₃ groups"}, {"frequency_cm-1": 122, "symmetry": "B1u", "relative_intensity": null, "raman_active": false, "kinetic_energy": "N 98%", "motion": "shifts N₃ groups"}, {"frequency_cm-1": 142, "symmetry": "A2u (∥ c)", "relative_intensity": 4, "raman_active": false, "kinetic_energy": "N 86%", "motion": "shifts N₃ groups"}, {"frequency_cm-1": 156, "symmetry": "Eu (⊥ c)", "relative_intensity": 1, "raman_active": false, "kinetic_energy": "N 93%", "motion": "shifts N₃ groups"}, {"frequency_cm-1": 161, "symmetry": "Eg", "relative_intensity": null, "raman_active": true, "kinetic_energy": "N 97%", "motion": "turns N₃ groups"}, {"frequency_cm-1": 165, "symmetry": "B1g", "relative_intensity": null, "raman_active": true, "kinetic_energy": "N 100%", "motion": "turns N₃ groups"}, {"frequency_cm-1": 219, "symmetry": "A2g", "relative_intensity": null, "raman_active": false, "kinetic_energy": "N 99%", "motion": "turns N₃ groups"}, {"frequency_cm-1": 658, "symmetry": "A2u (∥ c)", "relative_intensity": 0, "raman_active": false, "kinetic_energy": "N 100%", "motion": "bends N₃ groups"}, {"frequency_cm-1": 658, "symmetry": "B1u", "relative_intensity": null, "raman_active": false, "kinetic_energy": "N 100%", "motion": "bends N₃ groups"}, {"frequency_cm-1": 664, "symmetry": "Eu (⊥ c)", "relative_intensity": 1, "raman_active": false, "kinetic_energy": "N 100%", "motion": "bends N₃ groups"}, {"frequency_cm-1": 1363, "symmetry": "B2g", "relative_intensity": null, "raman_active": true, "kinetic_energy": "N 100%", "motion": "stretches N–N symmetrically"}, {"frequency_cm-1": 1365, "symmetry": "A1g", "relative_intensity": null, "raman_active": true, "kinetic_energy": "N 100%", "motion": "stretches N–N symmetrically"}, {"frequency_cm-1": 2106, "symmetry": "Eu (⊥ c)", "relative_intensity": 100, "raman_active": false, "kinetic_energy": "N 100%", "motion": "stretches N–N antisymmetrically"}]}, "structure": {"cell": {"a": 6.218, "c": 7.924}, "sites": [["Rb", "4e", 0, 0, 0.2631], ["N", "2c", 0, 0.5, 0.5], ["N", "4h", 0.1339, 0.6339, 0.5], ["I", "2d", 0, 0.5, 0]], "relaxed_in": "r²SCAN+rVV10", "starting_structure": "a calculated one from the Materials Project"}, "ground_state": {"method": "r²SCAN+rVV10", "program": "dft", "energy_above_hull_meV_per_atom": 0, "magnetic_order": "none"}, "notes_on_the_results": {"notes": ["By symmetry, the optical modes are 2A1g + B1g + B2g + 3Eg, seen in Raman spectra alone; 3A2u + 7Eu, seen in infrared spectra alone; and A1u + 2A2g + 3B1u, seen in neither.", "The Born charges, as means over directions and each element's atoms, are 1.23 for Rb, −0.46 for N and −1.09 for I. A line's dipole needn't follow from the mean Born charges, since their principal values run from −2.42 to 3.63 for N."]}, "run_times": {"this_property": ["r²SCAN+rVV10 finite-difference Γ-point phonons with their ground state (12 atoms, 36 k-points): 33 s on 16 vCPUs (AMD EPYC).", "r²SCAN DFPT permittivity and Born charges with their ground state (12 atoms, 36 k-points, further k-points of its own for the field's response): 12 s on 16 vCPUs (AMD EPYC).", "Together these used 12 vCPU-minutes."]}}